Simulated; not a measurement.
{"formula": "NaCeP2Se6", "space_group": "P2_1/c", "property": "magnetic order and moments", "units": {"net spin moment": "μB per formula unit", "spin moment of Ce": "μB"}, "notes": ["An atom's calculated moment is the spin within a sphere whose radius is about 0.4 of its shortest bond. That isn't what is measured: in an ionic crystal it leaves out part of the ion's spin, a tenth in one test. So no difference from a measured moment is worked out.", "The measured volume is a single paper's, mostly at room temperature, and other papers' can differ from it by 1 or 2%.", "A ground state's magnetic order is among collinear orders.", "A ground state's net spin moment is of the spins alone.", "A ground state's spin moment of Ce is of the spin within an atomic sphere.", "A hybrid's magnetic order is among a few collinear orders from r²SCAN's search.", "The starting structure is a measured one from the Crystallography Open Database, with 40 atoms in the primitive cell.", "Each ground state has the lowest of a few collinear magnetic orders, which needn't be the real crystal's.", "A method without structure_from relaxed the crystal itself. Its time sums all of its runs on this crystal, with any search of magnetic orders. A method with structure_from starts from that ground state, whose runs its time leaves out, and so does one with relaxed_again_from, which then relaxes the crystal by its own method. Runs on elements and free atoms, which many crystals share, are mostly left out too. Machines differ, so like runs' times can differ severalfold. K-points are counted before symmetry."], "notes_on_several_methods": [{"methods": ["LDA", "AM05", "PBEsol"], "note": "The ground state's runs didn't search the filling of the open d or f shell, so a state of lower energy, perhaps with a gap, may have been missed."}], "calculated": {"the local density approximation": [{"method": "LDA", "program": "our DFT code", "qualified_as": {"magnetic order": "undecided"}, "values": {"magnetic order": "ferromagnetic", "net spin moment": 1.0, "spin moment of Ce": 0.93}, "volume_above_measured_percent": -7.5, "vCPU_hours": 119, "longest_run": "Our DFT code, LDA single point (80 atoms, 24 k-points, spin-polarised, light settings): 35 min on 32 vCPUs (AMD EPYC)"}], "GGAs": [{"method": "AM05", "program": "VASP 6.6.1", "qualified_as": {"magnetic order": "undecided"}, "values": {"magnetic order": "ferromagnetic", "net spin moment": 1.0, "spin moment of Ce": 0.95}, "volume_above_measured_percent": 0.2}, {"method": "BLYP", "program": "our DFT code", "qualified_as": {"magnetic order": "undecided"}, "values": {"magnetic order": "ferromagnetic", "net spin moment": 1.0, "spin moment of Ce": 1.01}, "volume_above_measured_percent": 13.8, "vCPU_hours": 70, "longest_run": "Our DFT code, BLYP relaxation (40 atoms, 24 k-points, spin-polarised, 11 steps): 22 min on 16 vCPUs (Intel Xeon)"}, {"method": "PBE", "program": "VASP 6.6.1", "qualified_as": {"magnetic order": "undecided"}, "values": {"magnetic order": "ferromagnetic", "net spin moment": 1.0, "spin moment of Ce": 0.99}, "volume_above_measured_percent": 4.3}, {"method": "PBE", "program": "our DFT code", "qualified_as": {"magnetic order": "undecided"}, "values": {"magnetic order": "ferrimagnetic", "net spin moment": 0.5, "spin moment of Ce": 0.99}, "volume_above_measured_percent": 4.4, "vCPU_hours": 199, "longest_run": "Our DFT code, PBE single point with band energies (40 atoms, 48 k-points, bands at 51 k-points, spin-polarised): 43 min on 16 vCPUs (AMD EPYC)", "notes_on_the_results": {"notes": ["Its ground state is ferrimagnetic by opposed spins, unequal in size or number, on sites that are all alike in the starting structure."]}}, {"method": "PBEsol", "program": "our DFT code", "qualified_as": {"magnetic order": "undecided"}, "values": {"magnetic order": "ferromagnetic", "net spin moment": 1.0, "spin moment of Ce": 0.96}, "volume_above_measured_percent": -3.0, "vCPU_hours": 463, "longest_run": "Our DFT code, PBEsol single point (80 atoms, 60 k-points, spin-polarised): 2.1 h on 32 vCPUs (Intel Xeon)"}, {"method": "PBEsol", "program": "VASP 6.6.1", "qualified_as": {"magnetic order": "undecided"}, "values": {"magnetic order": "ferromagnetic", "net spin moment": 1.0, "spin moment of Ce": 0.96}, "volume_above_measured_percent": -1.8}, {"method": "revPBE", "program": "our DFT code", "qualified_as": {"magnetic order": "undecided"}, "values": {"magnetic order": "ferromagnetic", "net spin moment": 1.0, "spin moment of Ce": 1.0}, "volume_above_measured_percent": 10.7, "vCPU_hours": 218, "longest_run": "Our DFT code, revPBE relaxation (40 atoms, 24 k-points, spin-polarised, 11 steps): 58 min on 16 vCPUs (AMD EPYC)"}, {"method": "RPBE", "program": "our DFT code", "qualified_as": {"magnetic order": "undecided"}, "values": {"magnetic order": "ferromagnetic", "net spin moment": 1.0, "spin moment of Ce": 1.0}, "volume_above_measured_percent": 12.2, "vCPU_hours": 196, "longest_run": "Our DFT code, RPBE single point (80 atoms, 6 k-points, spin-polarised, light settings): 43 min on 16 vCPUs (Intel Xeon)"}], "GGAs with dispersion forces": [{"method": "BEEF-vdW", "program": "VASP 6.6.1", "qualified_as": {"magnetic order": "undecided"}, "values": {"magnetic order": "ferromagnetic", "net spin moment": 1.0, "spin moment of Ce": 1.02}, "volume_above_measured_percent": 5.2}, {"method": "optB86b-vdW", "program": "VASP 6.6.1", "qualified_as": {"magnetic order": "undecided"}, "values": {"magnetic order": "ferromagnetic", "net spin moment": 1.0, "spin moment of Ce": 0.99}, "volume_above_measured_percent": -1.3}, {"method": "optB88-vdW", "program": "VASP 6.6.1", "qualified_as": {"magnetic order": "undecided"}, "values": {"magnetic order": "ferromagnetic", "net spin moment": 1.0, "spin moment of Ce": 1.0}, "volume_above_measured_percent": 0.7}, {"method": "PBE+D3", "program": "our DFT code", "qualified_as": {"magnetic order": "undecided"}, "values": {"magnetic order": "ferromagnetic", "net spin moment": 1.0, "spin moment of Ce": 0.98}, "volume_above_measured_percent": -4.1, "vCPU_hours": 185, "longest_run": "Our DFT code, PBE+D3 relaxation (40 atoms, 24 k-points, spin-polarised, 8 steps): 59 min on 16 vCPUs (AMD EPYC)"}, {"method": "rev-vdW-DF2", "program": "VASP 6.6.1", "qualified_as": {"magnetic order": "undecided"}, "values": {"magnetic order": "ferromagnetic", "net spin moment": 1.0, "spin moment of Ce": 0.99}, "volume_above_measured_percent": -1.0}, {"method": "revPBE+D3", "program": "our DFT code", "qualified_as": {"magnetic order": "undecided"}, "caution": "Some of these results are doubtful; see the notes after them.", "values": {"magnetic order": "ferromagnetic", "net spin moment": 1.0, "spin moment of Ce": 0.98}, "volume_above_measured_percent": -6.7, "vCPU_hours": 324, "longest_run": "Our DFT code, revPBE+D3 single point (80 atoms, 24 k-points, spin-polarised): 1.9 h on 32 vCPUs (Intel Xeon)", "notes_on_the_results": {"notes": ["The rougher runs and the final ones disagree by far more than their k-points explain, so they probably reached different fillings of the orbitals. So the differences from parallel spins in the list aren't couplings of the spins and aren't counted as such, and the order is in doubt."]}}, {"method": "rVV10", "program": "VASP 6.6.1", "qualified_as": {"net spin moment": "in its own antiferromagnetic order"}, "values": {"magnetic order": "antiferromagnetic", "net spin moment": 0.0, "spin moment of Ce": 0.99}, "volume_above_measured_percent": 2.2}, {"method": "vdW-DF-cx", "program": "VASP 6.6.1", "qualified_as": {"magnetic order": "undecided"}, "values": {"magnetic order": "ferromagnetic", "net spin moment": 1.0, "spin moment of Ce": 0.98}, "volume_above_measured_percent": -2.7}, {"method": "vdW-DF3-opt2", "program": "VASP 6.6.1", "qualified_as": {"magnetic order": "undecided"}, "values": {"magnetic order": "ferromagnetic", "net spin moment": 1.0, "spin moment of Ce": 0.98}, "volume_above_measured_percent": -2.0}], "meta-GGAs": [{"method": "MS2", "program": "VASP 6.6.1", "qualified_as": {"magnetic order": "undecided"}, "caution": "Some of these results are doubtful; see the notes after them.", "values": {"magnetic order": "ferromagnetic", "net spin moment": 1.0, "spin moment of Ce": 1.0}, "volume_above_measured_percent": 1.2, "notes_on_the_results": {"notes": ["The rougher runs and the final ones disagree by far more than their k-points explain, so they probably reached different fillings of the orbitals. So the differences from parallel spins in the list aren't couplings of the spins and aren't counted as such, and the order is in doubt."]}}, {"method": "revTPSS", "program": "VASP 6.6.1", "qualified_as": {"magnetic order": "undecided"}, "values": {"magnetic order": "ferromagnetic", "net spin moment": 1.0, "spin moment of Ce": 0.98}, "volume_above_measured_percent": 0.7}, {"method": "r²SCAN", "program": "our DFT code", "qualified_as": {"magnetic order": "undecided"}, "values": {"magnetic order": "ferromagnetic", "net spin moment": 1.0, "spin moment of Ce": 1.01}, "volume_above_measured_percent": 2.1, "vCPU_hours": 64, "longest_run": "Our DFT code, r²SCAN single point (80 atoms, 30 k-points, spin-polarised): 48 min on 16 vCPUs (AMD EPYC)"}, {"method": "r²SCAN", "program": "VASP 6.6.1", "qualified_as": {"magnetic order": "undecided"}, "caution": "Some of these results are doubtful; see the notes after them.", "values": {"magnetic order": "ferromagnetic", "net spin moment": 1.0, "spin moment of Ce": 1.0}, "volume_above_measured_percent": 1.9, "notes_on_the_results": {"notes": ["An earlier run with moments ended about 14 meV per atom below this state, in a state of the electrons that the final runs didn't find again. So the energy here is probably too high by about that, and the differences between the orders are in doubt and aren't counted as couplings."]}}, {"method": "r²SCAN+D3", "program": "our DFT code", "qualified_as": {"magnetic order": "undecided"}, "values": {"magnetic order": "ferromagnetic", "net spin moment": 1.0, "spin moment of Ce": 1.0}, "volume_above_measured_percent": -1.5, "vCPU_hours": 115, "longest_run": "Our DFT code, r²SCAN+D3 single point (160 atoms, 6 k-points, spin-polarised, light settings): 68 min on 32 vCPUs (AMD EPYC)"}, {"method": "r²SCAN+D4", "program": "our DFT code", "qualified_as": {"magnetic order": "undecided"}, "values": {"magnetic order": "ferromagnetic", "net spin moment": 1.0, "spin moment of Ce": 1.0}, "volume_above_measured_percent": -0.4, "vCPU_hours": 94, "longest_run": "Our DFT code, r²SCAN+D4 single point with band energies, with its SCF unconverged (40 atoms, 48 k-points, bands at 27 k-points, spin-polarised): 33 min on 16 vCPUs (Intel Xeon)"}, {"method": "r²SCAN+rVV10", "program": "our DFT code", "qualified_as": {"magnetic order": "undecided"}, "values": {"magnetic order": "ferromagnetic", "net spin moment": 1.0, "spin moment of Ce": 1.0}, "volume_above_measured_percent": -1.1, "vCPU_hours": 72, "longest_run": "Our DFT code, r²SCAN+rVV10 single point, with its SCF unconverged (80 atoms, 8 k-points, spin-polarised, light settings): 22 min on 16 vCPUs (Intel Xeon)"}, {"method": "SCAN", "program": "VASP 6.6.1", "qualified_as": {"magnetic order": "undecided", "net spin moment": "in its own antiferromagnetic order"}, "values": {"magnetic order": "antiferromagnetic", "net spin moment": 0.0, "spin moment of Ce": 1.01}, "volume_above_measured_percent": 0.9}], "hybrid functionals": [{"method": "HSE06", "program": "our DFT code", "qualified_as": {"magnetic order": "its energy against the other sort of order wasn't established"}, "values": {"magnetic order": "ferromagnetic", "net spin moment": 1.0, "spin moment of Ce": 1.0}, "volume_above_measured_percent": 4.0, "vCPU_hours": 244, "longest_run": "Our DFT code, HSE06 relaxation (40 atoms, 2 k-points, spin-polarised, 10 steps): 5.2 h on 16 vCPUs (AMD EPYC)"}, {"method": "HSE06+D3", "program": "our DFT code", "qualified_as": {"magnetic order": "its energy against the other sort of order wasn't established"}, "values": {"magnetic order": "ferromagnetic", "net spin moment": 1.0, "spin moment of Ce": 0.99}, "volume_above_measured_percent": -5.7, "vCPU_hours": 264, "longest_run": "Our DFT code, HSE06+D3 relaxation (40 atoms, 2 k-points, spin-polarised, 7 steps): 4.1 h on 16 vCPUs (Intel Xeon)"}, {"method": "PBE0", "program": "our DFT code", "qualified_as": {"magnetic order": "its energy against the other sort of order wasn't established"}, "values": {"magnetic order": "ferromagnetic", "net spin moment": 1.0, "spin moment of Ce": 1.0}, "volume_above_measured_percent": 3.8, "vCPU_hours": 337, "longest_run": "Our DFT code, PBE0 relaxation (40 atoms, 2 k-points, spin-polarised, 10 steps): 5.4 h on 16 vCPUs (AMD EPYC)"}, {"method": "r²SCAN0", "program": "our DFT code", "qualified_as": {"magnetic order": "its energy against the other sort of order wasn't established"}, "values": {"magnetic order": "ferromagnetic", "net spin moment": 1.0, "spin moment of Ce": 1.0}, "volume_above_measured_percent": 2.2, "vCPU_hours": 309, "longest_run": "Our DFT code, r²SCAN0 relaxation (40 atoms, 2 k-points, spin-polarised, 8 steps): 6.9 h on 16 vCPUs (Intel Xeon)"}, {"method": "r²SCANh", "program": "our DFT code", "qualified_as": {"magnetic order": "its energy against the other sort of order wasn't established"}, "values": {"magnetic order": "ferromagnetic", "net spin moment": 1.0, "spin moment of Ce": 1.0}, "volume_above_measured_percent": 2.6, "vCPU_hours": 178, "longest_run": "Our DFT code, r²SCANh relaxation (40 atoms, 2 k-points, spin-polarised, 8 steps): 3.0 h on 16 vCPUs (AMD EPYC)"}]}, "without_a_value": [{"methods": ["HSEsol in our DFT code", "B3LYP in our DFT code"], "why": "It gave no result. It was stopped before it finished."}, {"methods": ["vdW-DF2 in VASP", "LAK in VASP"], "why": "It gave no result. The electrons settled in another state when the bands were calculated."}, {"methods": ["r²SCAN in ABINIT"], "why": "Our set-up doesn't run it."}, {"methods": ["r²SCAN-L in VASP", "OFR2 in VASP"], "why": "It gave no result. The electrons did not reach self-consistency."}, {"methods": ["linear response for U and V", "linear response for U and V in r²SCAN"], "why": "Our set-up doesn't run it: Linear response is set up here to give a U to the d shells of Sc to Cu, Y to Ag and Hf to Au, and this crystal has none of those."}]}